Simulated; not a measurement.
{"formula": "NdSe", "space_group": "Fm-3m", "property": "plasma frequency and Fermi velocity", "method": {"name": "r²SCAN+rVV10", "program": "Our DFT code and BoltzTraP2 26.3.1", "known_error": "In our tests on 28 metals, its plasma frequencies missed the measured ones by 13% in the median and were mostly too high, most of all in the magnets Fe and FeSn, at 1.7 and 2.6 times the measured."}, "notes": ["BoltzTraP2 interpolated the bands from 145 irreducible k-points. The sums over the Fermi surface are at 300 K, without spin–orbit coupling. The plasma frequency is Drude's, unscreened. All electrons are taken to have one mean free path λ, which isn't calculated. Correlations that make electrons heavier are left out.", "The remaining notes are on the crystal's structure and ground state.", "Nd is calculated as trivalent, with its 4f electrons held in the core, so their moment and levels are left out. Its PAW file is pslibrary's, regenerated with an added f projector that was set by agreement with VASP."], "structure": {"cell": {"a": 5.945}, "sites": [["Nd", "4a", 0, 0, 0], ["Se", "4b", 0.5, 0.5, 0.5]], "relaxed_in": "r²SCAN+rVV10", "starting_structure": "a measured one from the Crystallography Open Database"}, "values": {"plasma_frequency_eV": 6.49, "rms_fermi_velocity_1e5_m_per_s": 9.32, "resistivity_times_mean_free_path_1e-16_ohm_m2": 11.4}, "ground_state": {"method": "r²SCAN+rVV10", "program": "our DFT code", "energy_above_hull_meV_per_atom": 0, "magnetic_order_without_4f_moments": "none"}, "run_times": {"this_property": ["Our DFT code, r²SCAN+rVV10 single point with band energies, 3 runs (2 atoms, 1,024 k-points): from 4 s (bands at 56 k-points) to 6 s (bands at 145 k-points) on 4 vCPUs (AMD EPYC), summing to 14 s.", "BoltzTraP2, band interpolation and Boltzmann transport, 2 runs (2 atoms, 3 bands): 7 s (56 irreducible k-points) and 7 s (145 irreducible k-points) on 4 vCPUs (AMD EPYC).", "Together these used 1.9 vCPU-minutes."]}}